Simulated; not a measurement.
{"formula": "SmBO3", "space_group": "P-1", "property": "Bader charges", "method": {"name": "r²SCAN, with Bader's analysis of the density", "program": "our DFT code", "known_error": "In our tests on ten compounds of lanthanides with 4f in the core, our DFT code's charge on the lanthanide was 0.03 to 0.08 e higher than VASP's, and no other element's differed by more."}, "notes": ["A Bader charge is not an oxidation state: in a salt it's usually smaller, and in an alloy it also counts how the atoms share the space.", "Our own script averages the atoms' charges, and gives any maximum of the density on a bond between two like atoms of a non-metal or metalloid to those atoms.", "The remaining notes are on the crystal's structure and ground state.", "A measured crystal that otherwise matches it is reported with a distortion to a lower symmetry, which the calculated one lacks.", "A real form can lie above another if it is made at high pressure or temperature. DFT can also misrank two forms, as r²SCAN puts rutile above anatase, and hcp Co above bcc.", "Sm is calculated as trivalent, with its 4f electrons held in the core, so their moment and levels are left out. Its PAW file is pslibrary's, regenerated with an added f projector that was set by agreement with VASP.", "Sm's empty 4f level may really lie below the conduction band, and narrow the gap.", "The gap in r²SCAN is usually too narrow, unless a real 4f level lies inside it."], "caution": "The crystal's structure or ground state is in some doubt; see the notes after the results.", "values": {"mean_charges_e": {"Sm": 2.28, "B": 2.41, "O": -1.56}, "mean_basin_volumes_Å3": {"Sm": 14.8, "B": 1.5, "O": 14.1}}, "structure": {"cell": {"a": 6.234, "b": 6.487, "c": 6.492, "alpha": 93.09, "beta": 107.9, "gamma": 107.44}, "sites": [["Sm", "2i", 0.0589, 0.3455, 0.271], ["Sm", "2i", 0.4377, 0.2178, 0.8133], ["B", "2i", 0.0228, 0.7861, 0.2405], ["B", "2i", 0.4906, 0.2712, 0.2763], ["O", "2i", 0.0305, 0.0262, 0.7706], ["O", "2i", 0.0892, 0.3636, 0.6464], ["O", "2i", 0.1499, 0.7169, 0.1281], ["O", "2i", 0.3752, 0.3845, 0.1279], ["O", "2i", 0.3781, 0.8343, 0.7971], ["O", "2i", 0.4541, 0.2662, 0.4708]], "relaxed_in": "r²SCAN", "starting_structure": "a calculated one from the Materials Project"}, "ground_state": {"method": "r²SCAN", "program": "our DFT code", "energy_above_hull_meV_per_atom": 10, "magnetic_order_without_4f_moments": "none"}, "notes_on_the_results": {"notes": ["The remaining notes are on the crystal's structure and ground state.", "The crystal lies 10 meV per atom above another structure of this formula, one built by analogy with a form of GdBO₃, in space group C2/c."]}, "run_times": {"this_property": ["Our DFT code, r²SCAN single point with Bader charges (20 atoms, 180 k-points): 18 s on 16 vCPUs (AMD EPYC)."]}}